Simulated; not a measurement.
{"fragment": "CH2N", "formula": "CH2N", "covered_by": "Si*, 14 in the cell, or 14.4 a nm²", "face": "CsCl-type RuSi(110)", "about": "Part of a network of reactions for the thermal atomic layer deposition of RuSi on itself. The slab was cut from the crystal at rev-vdW-DF2's lattice (a = 2.931 Å), and is 6.3 Å thick, with its lowest 50% of atoms held and Ru and Si outermost. In rev-vdW-DF2 it had the lowest surface energy of 8 endings of 5 low-index faces that aren't polar, each in its smallest cell, at chemical potentials midway between those of the film's equilibria with its two neighbouring solids. In rev-vdW-DF2's tests of this slab with Cl, CO and an adatom, a finer k-mesh than the energies' moved an energy of adsorption by up to 0.03 eV (1.5%), a wider cell (where the site was the same) by 0.02 eV (1.1%), and more held layers by 0.04 eV (2.2%), where the percentages are of those energies' mean size. The film is taken to be this form of the crystal, though it may grow in another, or be amorphous.", "method": "Plane-wave PAW DFT in our DFT code. rev-vdW-DF2 made the structures and vibrations, from starts that learned potentials proposed, and r²SCAN+rVV10, optB88-vdW and RPBE are single points on those structures. optB88-vdW is close kin to rev-vdW-DF2, so their agreement shows little. RPBE has no dispersion, so it binds large fragments too weakly, to the slab and to each other. A star marks what is adsorbed. Energies are electronic, with no zero-point energy unless they say so. PET-MAD ran with D3 dispersion. The slab is Ru32Si32, with its lowest 32 atoms held, in a cell of 0.97 nm² by 25 Å, with a dipole correction. Its k-mesh is 2×2 shifted for structures and 3×3 for energies, which are extrapolated from a Gaussian smearing of 0.2 eV. Each energy had a search for lower electronic states. rev-vdW-DF2's also tested for a magnet, and the other methods have spin only where it found one. In a bond or a structure the slab's atoms are marked (s) and the layer's (l), and z is from the slab's highest atom under the layer alone. Atoms count as bonded within 1.22 times the sum of their covalent radii plus 0.1 Å, and hollows of different stacking aren't told apart. Wavenumbers are with the slab held still, so by the reduced mass the stretch of a bond to one of its atoms is too low, by up to about half where that atom is much the lighter. The layer is held still too, so the stretch of a heavy atom's bond to one of its light atoms can be several times too low. The layer serves as the surface. Its atoms stay near their places in the lowest arrangement found in which all touch the slab, and none of the slab's moves by over about 1.8 Å. Each energy is taken against that layer alone. Whatever the equation names is added to the whole layer. Whether such a layer would form, or last at a process's temperature, isn't tested here.", "the_layer_alone_in_rev-vdW-DF2": {"copies_by_their_bonds": {"Si to 1 Ru and 1 Si": 10, "Si to 2 Ru and 1 Si": 4}, "contacts_of_bonding_length_between_copies": {"Si–Si": 22}}, "known_errors": ["Against 9 binding energies of H, O and small molecules on Ru, Rh and Ir, derived from measurements, the mean absolute error was 0.33 eV (29% of the mean size) in rev-vdW-DF2, 0.49 (43%) in r²SCAN+rVV10, 0.33 (29%) in optB88-vdW and 0.29 (25%) in RPBE. In rev-vdW-DF2, all of them were too strong. RPBE's error is mostly that of NH₃ and two alkanes, which it binds too weakly or not at all. In rev-vdW-DF2, 7 differences between them of over 0.2 eV (0.61 on average) were 25% off, and 100% had the right sign. So rev-vdW-DF2 missed our pass mark (0.2 eV and 25%, with differences under 50% off and 85% right in sign). Trends between faces are barely tested. No measured case had a halogen, a precursor or a large ligand, or was on Mo or a compound.", "That check is of clean faces. Among spectators only two values were checked, water's binding among O on Ru and CO's barrier to burning among O on Rh (with 0.44 of a layer, against the measured 0.5), and the mean absolute error was 0.18 eV (20% of the mean size) in rev-vdW-DF2, 0.33 (37%) in r²SCAN+rVV10, 0.18 (21%) in optB88-vdW and 0.27 (30%) in RPBE. These are too few for a pass.", "A lower arrangement may exist. A fragment that is no step's reactant has seldom had such a start.", "Of 161 random states and tops on covered faces, a search twice as long from another seed found one lower by over 0.1 eV for 29 (18%), by 1.12 eV at most, and only a higher one for 25. It found one for 1 of the 2 that had none.", "In 14 random cases with no spin in the narrower cells, VASP's r²SCAN+rVV10 gave the saddles' heights over their two ends within 0.008 eV of this program's on average (1.0% of their mean size), and 0.04 eV at worst."], "search": "The learned potential PET-MAD relaxed 40 starts, and then 16 changes to the lowest. Another learned potential relaxed the lowest again, with more starts. DFT relaxed 2 of the proposed structures.", "reaction": "CH4(g) + NH3(g) → CH2N* + 2.5 H2(g)", "its_energy_eV": {"covered": {"rev-vdW-DF2": 0.61, "r²SCAN+rVV10": 0.61, "optB88-vdW": 0.48, "RPBE": 1.46, "range": "0.98 eV, 124% of their mean size (0.13 eV without RPBE)", "signs": "agree"}, "clean": {"rev-vdW-DF2": 1.03, "r²SCAN+rVV10": 1.18, "optB88-vdW": 1.03, "RPBE": 1.96}}, "rise_from_the_clean_face_eV": {"rev-vdW-DF2": -0.43, "r²SCAN+rVV10": -0.57, "optB88-vdW": -0.55, "RPBE": -0.5, "range": "0.14 eV, 27% of their mean size (0.14 eV without RPBE)", "signs": "agree"}, "in_rev-vdW-DF2": {"bonded": "C to 1 Si; N to 2 Si", "bonded_on_the_clean_face": "C to 1 Ru; N to 2 Ru and 1 Si", "bonds_to_the_slab_Å": {"C1–Si(l)": [1.97], "N4–Si(l)": [1.78, 1.79]}, "own_bonds_Å": {"C1–H2": 1.1, "C1–H3": 1.1, "C1–N4": 1.47}, "bader_charge_e": -2.01, "bader_charges_e": {"C1": -0.28, "H2": 0.03, "H3": 0.03, "N4": -1.78}, "work_function_eV": {"the_layer_alone": 4.31, "with_it": 4.17}, "structure_Å": "C1 0.00 0.00 3.50; H2 0.74 0.09 4.31; H3 -0.83 -0.64 3.84; N4 -0.48 1.32 3.07; Si(l) 0.86 -0.79 1.91; Si(l) 0.82 2.10 2.12; Si(l) -2.07 1.42 2.29"}, "run_times": ["a search for a fragment's layers with the learned potential PET-MAD (84 atoms): 1,604 s on 16 vCPUs (AMD EPYC).", "anneals by molecular dynamics, and relaxations with a learned potential, and not DFT (78 atoms): 102 s on one shared H100.", "relaxations with a learned potential, and not DFT, 2 runs (78 to 82 atoms): 2 to 12 s each on one shared H100.", "rev-vdW-DF2 relaxation of a slab in our DFT code, 7 runs (78 to 82 atoms): 53 to 176 s each on 16 vCPUs (AMD EPYC, Intel Xeon).", "rev-vdW-DF2 single point on a slab in our DFT code, with a search for lower electronic states, 4 runs (78 to 82 atoms): 32 to 633 s each on 16 vCPUs (AMD EPYC, Intel Xeon).", "a search for a fragment's poses with the learned potential PET-MAD (82 atoms): 140 s on 16 vCPUs (Intel Xeon).", "r²SCAN+rVV10 single point on a slab in our DFT code, with a search for lower electronic states, 2 runs (78 to 82 atoms): 114 to 165 s each on 16 vCPUs (AMD EPYC, Intel Xeon).", "optB88-vdW single point on a slab in our DFT code, with a search for lower electronic states, 2 runs (78 to 82 atoms): 37 to 55 s each on 16 vCPUs (AMD EPYC, Intel Xeon).", "RPBE single point on a slab in our DFT code, with a search for lower electronic states, 2 runs (78 to 82 atoms): 25 to 26 s each on 16 vCPUs (AMD EPYC).", "rev-vdW-DF2 force constants of an adsorbate by finite differences in our DFT code (82 atoms): 412 s on 16 vCPUs (Intel Xeon)."]}